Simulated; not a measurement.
{"series": "Permittivity and gap: Ruddlesden–Popper Ca₂MO₄, stress-free", "what_changes": "M", "about": "These values are gathered from the members' own records, and the series may have further members that aren't given here. A pair of members is compared in the methods that have both. The methods disagree on it if two put it in opposite orders, each by more than any stated margin, and it's otherwise too close to tell if one is within that margin. Signs are counted likewise. A percentage is null where the mean size is within the margin. Agreement between methods doesn't show that they're right.", "quantities": [{"quantity": "1000 over the mean static permittivity", "methods_and_checks": [{"for": ["Hf", "Sn", "Zr"], "about": "DFT in VASP at 0 K, in small ordered cells, from structures that the learned potential PET-MAD proposed. Each functional has its own relaxations. A ferroelectric cell's permittivity is that of one frozen domain. So a dopant or strain that makes it more polar can lower it here, and yet raise it at room temperature, by bringing the Curie point nearer. No such permittivity has a check against measurements. Of the checks against measurements that bear on such cells, r²SCAN+rVV10 passed 2 and missed none, as the members' records say."}, {"for": ["Ti"], "about": "DFT in VASP at 0 K, in small ordered cells, from structures that the learned potential PET-MAD proposed. Each functional has its own relaxations. A ferroelectric cell's permittivity is that of one frozen domain. So a dopant or strain that makes it more polar can lower it here, and yet raise it at room temperature, by bringing the Curie point nearer. No such permittivity has a check against measurements. Of the checks against measurements that bear on such cells, r²SCAN+rVV10 passed 2 and missed 2, as the members' records say."}], "members": [{"member": "Hf", "r²SCAN+rVV10": 57.5, "PBEsol": 53.3, "LDA": 56.0}, {"member": "Sn", "r²SCAN+rVV10": 80.8, "PBEsol": 75.0, "LDA": 79.1}, {"member": "Ti", "r²SCAN+rVV10": 18.2, "PBEsol": 15.7, "LDA": 20.7}, {"member": "Zr", "r²SCAN+rVV10": 49.7, "PBEsol": 46.1, "LDA": 49.8}], "agreement": {"margin": 0.7, "all methods": {"on_each_member's_sign": {"agree": 4, "disagree": 0}, "on_each_pair's_order": {"agree": 6, "disagree": 0}}, "PBEsol against r²SCAN+rVV10": {"on_each_member's_sign": {"agree": 4, "disagree": 0}, "on_each_pair's_order": {"agree": 6, "disagree": 0}, "mean_difference": -4.03, "mean_absolute_difference_as_percent_of_the_mean_size": 7.8, "mean_absolute_difference_in_changes_between_members_as_percent_of_their_mean_size": 5.4}, "LDA against r²SCAN+rVV10": {"on_each_member's_sign": {"agree": 4, "disagree": 0}, "on_each_pair's_order": {"agree": 6, "disagree": 0}, "mean_difference": -0.15, "mean_absolute_difference_as_percent_of_the_mean_size": 2.8, "mean_absolute_difference_in_changes_between_members_as_percent_of_their_mean_size": 7.3}}}, {"quantity": "the permittivity between fields of ±1 MV/cm along the most polarisable axis", "methods_and_checks": [{"for": ["Hf", "Sn", "Zr"], "about": "DFT in VASP at 0 K, in small ordered cells, from structures that the learned potential PET-MAD proposed. Each functional has its own relaxations. For such cells it has no check against measurements."}, {"for": ["Ti"], "about": "DFT in VASP at 0 K, in small ordered cells, from structures that the learned potential PET-MAD proposed. Each functional has its own relaxations. Of the checks against measurements that bear on such cells, r²SCAN+rVV10 passed none and missed 1, as the members' records say."}], "members": [{"member": "Hf", "r²SCAN+rVV10": 19.2, "PBEsol": 20.9, "LDA": 19.6}, {"member": "Sn", "r²SCAN+rVV10": 13.1, "PBEsol": 14.0, "LDA": 13.2}, {"member": "Ti", "r²SCAN+rVV10": 70.3, "PBEsol": 80.8, "LDA": 61.8}, {"member": "Zr", "r²SCAN+rVV10": 22.7, "PBEsol": 24.5, "LDA": 22.8}], "agreement": {"margin": 1.9, "all methods": {"on_each_member's_sign": {"agree": 4, "disagree": 0}, "on_each_pair's_order": {"agree": 6, "disagree": 0}}, "PBEsol against r²SCAN+rVV10": {"on_each_member's_sign": {"agree": 4, "disagree": 0}, "on_each_pair's_order": {"agree": 6, "disagree": 0}, "mean_difference": 3.73, "mean_absolute_difference_as_percent_of_the_mean_size": 11.9, "mean_absolute_difference_in_changes_between_members_as_percent_of_their_mean_size": 16.5}, "LDA against r²SCAN+rVV10": {"on_each_member's_sign": {"agree": 4, "disagree": 0}, "on_each_pair's_order": {"agree": 6, "disagree": 0}, "mean_difference": -1.97, "mean_absolute_difference_as_percent_of_the_mean_size": 7.3, "mean_absolute_difference_in_changes_between_members_as_percent_of_their_mean_size": 15.2}}}, {"quantity": "the gap, in eV", "methods_and_checks": ["DFT in VASP at 0 K, in small ordered cells, from structures that the learned potential PET-MAD proposed. Each functional has its own relaxations, but for the hybrids and any G₀W₀, which are on the r²SCAN+rVV10 structures. Of the checks against measurements that bear on such cells, HSE06 passed 1 and missed none, as the members' records say."], "members": [{"member": "Hf", "r²SCAN+rVV10": 4.94, "PBEsol": 4.37, "LDA": 4.33, "HSE06": 6.1, "dielectric-dependent hybrid": 6.84}, {"member": "Sn", "r²SCAN+rVV10": 3.78, "PBEsol": 3.07, "LDA": 3.28, "HSE06": 4.85, "dielectric-dependent hybrid": 5.62}, {"member": "Ti", "r²SCAN+rVV10": 2.84, "PBEsol": 2.4, "LDA": 2.4, "HSE06": 4.02, "dielectric-dependent hybrid": 4.27}, {"member": "Zr", "r²SCAN+rVV10": 4.47, "PBEsol": 3.93, "LDA": 3.94, "HSE06": 5.6, "dielectric-dependent hybrid": 6.26}], "agreement": {"margin": 0.02, "all methods": {"on_each_member's_sign": {"agree": 4, "disagree": 0}, "on_each_pair's_order": {"agree": 6, "disagree": 0}}, "PBEsol against r²SCAN+rVV10": {"on_each_member's_sign": {"agree": 4, "disagree": 0}, "on_each_pair's_order": {"agree": 6, "disagree": 0}, "mean_difference": -0.565, "mean_absolute_difference_as_percent_of_the_mean_size": 14.1, "mean_absolute_difference_in_changes_between_members_as_percent_of_their_mean_size": 12.0}, "LDA against r²SCAN+rVV10": {"on_each_member's_sign": {"agree": 4, "disagree": 0}, "on_each_pair's_order": {"agree": 6, "disagree": 0}, "mean_difference": -0.52, "mean_absolute_difference_as_percent_of_the_mean_size": 13.0, "mean_absolute_difference_in_changes_between_members_as_percent_of_their_mean_size": 7.7}, "HSE06 against r²SCAN+rVV10": {"on_each_member's_sign": {"agree": 4, "disagree": 0}, "on_each_pair's_order": {"agree": 6, "disagree": 0}, "mean_difference": 1.13, "mean_absolute_difference_as_percent_of_the_mean_size": 28.3, "mean_absolute_difference_in_changes_between_members_as_percent_of_their_mean_size": 5.2}, "dielectric-dependent hybrid against r²SCAN+rVV10": {"on_each_member's_sign": {"agree": 4, "disagree": 0}, "on_each_pair's_order": {"agree": 6, "disagree": 0}, "mean_difference": 1.74, "mean_absolute_difference_as_percent_of_the_mean_size": 43.4, "mean_absolute_difference_in_changes_between_members_as_percent_of_their_mean_size": 20.9}}}]}